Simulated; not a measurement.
{"formula": "Cu6InGe", "space_group": "Pmm2", "property": "plasma frequency and Fermi velocity", "method": {"name": "r²SCAN", "program": "The DFT code and BoltzTraP2 26.3.1", "known_error": "In our tests on 28 metals, its plasma frequencies missed the measured ones by 13% in the median and were mostly too high, most of all in the magnets Fe and FeSn, at 1.7 and 2.6 times the measured."}, "notes": ["BoltzTraP2 interpolated the bands from 784 irreducible k-points. The sums over the Fermi surface are at 300 K, without spin–orbit coupling. The plasma frequency is Drude's, unscreened. All electrons are taken to have one mean free path λ, which isn't calculated. Correlations that make electrons heavier are left out."], "structure": {"cell": {"a": 4.227, "b": 5.425, "c": 4.572}, "sites": [["Cu", "1a", 0, 0, 0], ["Cu", "1d", 0.5, 0.5, 0.3706], ["Cu", "2g", 0, 0.2359, 0.4995], ["Cu", "2h", 0.5, 0.2346, 0.8287], ["In", "1b", 0, 0.5, 0.994], ["Ge", "1c", 0.5, 0, 0.3295]], "relaxed_in": "r²SCAN", "starting_structure": "a calculated one from the Alexandria database"}, "values": {"plasma_frequency_eV": 7.13, "rms_fermi_velocity_1e5_m_per_s": 9.5, "resistivity_times_mean_free_path_1e-16_ohm_m2": 9.56, "lowest_plasma_frequency_eV": 6.67, "highest_plasma_frequency_eV": 7.91, "resistivity_times_mean_free_path_along_best_axis_1e-16_ohm_m2": 8.22, "resistivity_times_mean_free_path_along_worst_axis_1e-16_ohm_m2": 10.6}, "ground_state": {"method": "r²SCAN", "program": "dft", "energy_above_hull_meV_per_atom": 30, "magnetic_order": "none"}, "notes_on_the_results": {"notes": ["The plasma frequency is 7.91 eV along a, 6.73 along c and 6.67 along b, with a root mean square of 7.13. On their own k-mesh, these sums have 0.28 states per eV and atom at the Fermi level.", "The resistivity times λ is 8.22 × 10⁻¹⁶ Ω m² along a, 10.2 along c and 10.6 along b, with a harmonic mean of 9.56."]}, "run_times": {"this_property": ["r²SCAN single point with band energies (8 atoms, 420 k-points, bands at 128 k-points): 32 s on 4 vCPUs (AMD EPYC).", "r²SCAN single point with band energies, 4 runs (8 atoms, 420 k-points): from 16 s (bands at 330 k-points) to 30 s (bands at 784 k-points) on 16 vCPUs (AMD EPYC), summing to 84 s.", "BoltzTraP2, band interpolation and Boltzmann transport, 3 runs (8 atoms, 5 bands): from 9 s (128 irreducible k-points) to 14 s (784 irreducible k-points) on 4 vCPUs (AMD EPYC), summing to 34 s.", "Together these used 27 vCPU-minutes."]}}